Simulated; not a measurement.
{"formula": "BaGdCuTe2Se", "space_group": "Cmcm", "property": "magnetic ordering temperature, exchange couplings and magnons", "method": {"name": "r²SCAN+rVV10 fit to collinear orders' energies, with a classical Monte Carlo", "program": "The DFT code and UppASD 6.0.2", "known_error": "Our tests had too few crystals with such spins to give its error."}, "notes": ["These values belong to the calculated collinear order, which may well not be the real one, and another order would have others.", "The couplings are from the energies of collinear orders, with the relaxed crystal held. 12 runs were made, in cells of up to 24 atoms. The k-meshes have 32 to 81 points.", "The Curie–Weiss temperature is much rougher than an ordering temperature, and can have the wrong sign where couplings compete.", "A coupling's neighbours are the number of such pairs that an atom of its first site has, on average.", "With the same couplings, quantum spins S would have mean-field and Curie–Weiss temperatures (S + 1)/S times as large as these classical ones.", "The model leaves out the spins' dipolar energy, which matters where they order at a few kelvin.", "The values leave out spin–orbit coupling.", "The remaining notes are on the crystal's structure and ground state.", "Without spin–orbit coupling, a narrow gap in r²SCAN+rVV10 of a compound of Sb, Te, Hg or Tl can be too wide as well as too narrow.", "With spin–orbit coupling a gap in r²SCAN+rVV10 is usually too narrow, so it needn't be nearer the real one than the gap without.", "r²SCAN+rVV10 can choose the wrong magnetic order, or give one to a crystal that really has none."], "caution": "Some of these results are doubtful; see the notes after them.", "values": {"neel_temperature_K": 1.3, "mean_field_temperature_K": 3.3, "curie_weiss_temperature_K": -3.3, "model_keeps_the_order": true, "magnon_bandwidth_meV": 0.25, "fastest_magnon_speed_km_per_s": 0.2, "mean_spins_with_what_they_induce_μB": {"Gd": 7.0}, "chief_couplings": [{"pair": "Gd–Gd", "distance_Å": 5.46, "neighbours": 2, "spins": "opposed", "J_meV": -0.33}, {"pair": "Gd–Gd", "distance_Å": 6.97, "neighbours": 4, "spins": "opposed", "J_meV": -0.05}]}, "structure": {"cell": {"a": 4.345, "b": 14.678, "c": 10.912}, "sites": [["Ba", "4c", 0, 0.27, 0.25], ["Gd", "4a", 0, 0, 0], ["Cu", "4c", 0, 0.5296, 0.25], ["Te", "8f", 0, 0.3586, 0.5626], ["Se", "4c", 0, 0.9382, 0.25]], "relaxed_in": "r²SCAN+rVV10", "starting_structure": "a calculated one from the Open Quantum Materials Database"}, "ground_state": {"method": "r²SCAN+rVV10", "program": "dft", "energy_above_hull_meV_per_atom": 0, "magnetic_order": "antiferromagnetic", "kind_of_order_is_decided_in_this_method": false}, "notes_on_the_results": {"notes": ["They are fitted to E = −Σ J e·e over pairs of unit vectors, so a positive J favours parallel spins. There are 4 couplings, out to 7.7 Å, which take in those of longer bonds. Of the couplings, 2 are too small to tell from none, and taken as none. The model lacks a coupling between spins two steps apart along a row of neighbours, at 8.7 Å, which no order in a merely doubled cell can show. The fit misses the energies by 0.02 meV per spin, where those energies span 0.89 meV per spin. So large a misfit could hide weak couplings that matter, so the results are rough.", "All of one atom's couplings add up to: Gd +0.86 meV. In such a sum each counts as positive where it favours this order. In the model, parallel spins lie 0.86 meV per spin above this order, with the structure held.", "In the model this order is stable against every small turn, so no spiral, canting or other order lies lower. But the coupling that the model lacks, two steps along a row, can turn such an order into a spiral, and usually lowers the ordering temperature. So a spiral isn't ruled out for the crystal.", "In one direction its order has next to no stiffness, since its layers or chains are hardly coupled or since couplings cancel, and a lone layer or chain of such spins never quite orders. So the Monte Carlo's figure is only an estimate: the temperature at which the order spreads across the finite sample that was simulated, or across one of its layers. Whether and where the real crystal orders would depend on its anisotropy and on quantum fluctuations, which are left out.", "The magnons are from linear spin-wave theory without anisotropy. The long waves' speed in the slowest direction couldn't be settled.", "The remaining notes are on the crystal's structure and ground state.", "The magnetic order is undecided, since the lowest states are too close to rank with confidence.", "The gap depends on the order: in r²SCAN+rVV10 and on the same k-points, another state, with a net moment of 7.0 μB per formula unit, has a gap that is 0.19 eV narrower."]}, "run_times": {"this_property": ["r²SCAN+rVV10 single point, 12 runs (spin-polarised): from 13 s (12 atoms, 81 k-points) to 71 s (24 atoms, 40 k-points) on 16 vCPUs (Intel Xeon), summing to 7.6 min.", "UppASD, classical Heisenberg Monte Carlo temperature scan with the model's ground state and spin waves (2 spins and 6 couplings per cell, supercells of some thousands of spins): 29 s on 16 vCPUs (AMD EPYC).", "Together these used 2.1 vCPU-hours."]}}